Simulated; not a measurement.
{"defect": "Ti in place of Hf", "place": "2.1 Å from the electrode's outer plane at interface 1", "stack": "amorphous HfO₂ and amorphous SiO₂ between TiN(001) electrodes with 1.7 more O per nm²", "series": ["Ti in place of the oxide's cation, in a stack of amorphous HfO₂ and amorphous SiO₂ between TiN(001) electrodes with 1.7 more O per nm², by its depth", "Impurities in place of the oxide's cation at interface 1, in a stack of amorphous HfO₂ and amorphous SiO₂ between TiN(001) electrodes with 1.7 more O per nm², by the element"], "model": "The clean cell has 311 atoms and an area of 116 Å², with sides of 10.8 and 10.8 Å. It repeats the electrode and the oxide with no vacuum, so it's a shorted capacitor with two interfaces, whose outer planes of metal are 23.0 Å apart. The amorphous HfO₂ lies at interface 1 and reaches 12.2 Å from it, and the amorphous SiO₂ at interface 2. The electrode is 5 atomic planes of rock-salt TiN(001). It has r²SCAN's lattice. The oxide has 2 O atoms beyond its formula for each interface. So thin a glass lies partly in layers along the electrodes. The clean stack has fields of its own, which a charged defect feels: its bands fall towards the boundary between the oxides from both sides, by about 1.2 eV through the SiO₂. The learned potential PET-MAD melted the oxide and cooled it over 19 ps to its bulk's density, with springs that kept the electrode whole, the silica fully bonded and the layers from mixing. r²SCAN took the lowest of 3 such stacks, tried 56 local disturbances on it (none of the last round lowered it by over 0.06 eV), and relaxed its atoms and period. It is one model, and a real interface has many structures. A barrier comes from a straight line through the oxide's inner potentials, extended towards the metal, though in a glass they can bend. ", "method": "Plane-wave PAW DFT, with waves that fade out about a cutoff of 510 eV and end at 561, a shifted 2×2×1 k-mesh and 0.2 eV of Gaussian smearing, extrapolated to none. The meta-GGA r²SCAN relaxed all the atoms. The screened hybrid HSE06, the meta-GGA LAK and the GGA PBEsol are single points on its structures. Each functional's last run had a search for lower electronic states, and a free spin unless a note says otherwise. A hybrid gives the oxide the widest gap of these, and is the least suited to the metal. The learned potential PET-MAD relaxed 14 starts at this site. r²SCAN relaxed 3 of the resulting forms. Before r²SCAN's lowest form was chosen, another learned potential relaxed 64 distortions of the best so far, and r²SCAN relaxed 1 of the new forms that it gave. The lattice is the clean stack's. Every formation energy includes r²SCAN's step to a 4×4×1 mesh, which is +0.02 eV. The oxide's band edges are its bulk's in the same functional, lined up by the potential at its inner atoms. A glass's lie in the tails of its bands. The cell is neutral, so any charge on the defect comes from the electrodes, whose Fermi level sets it. Every value is for this cell's 8.6 × 10¹³ defects per cm², with no correction to a lone defect. Inside the oxide that density favours smaller charges, lowers a positive defect's levels and raises a negative one's. No value has vibrations or temperature.", "known_errors": "Against 10 measured barriers for electrons, in stacks with stoichiometric interfaces, HSE06 was 1.34 eV off on average (42% of their size), mostly too low. That failed our check, as it did no better between like cases than predicting no change. Against 8 measured barriers for electrons, in stacks with oxidised interfaces, HSE06 was 0.80 eV off on average (25% of their size), mostly too low. That failed our check, as it did no better between like cases than predicting no change. A defect's shift of the barrier had the measured sign in 9 of 9 cases in HSE06, as a median over sites, though 7 of those medians were under 0.1 eV. No formation energy or size of a shift was checked. Where this model's barriers differ from a real gate's, a defect inside the oxide can take another charge there, and its energy differs by about its charge times that. In r²SCAN, doubling the cell's area (at one k-point) lowered the formation energies of charged defects inside the oxide by 0.07 to 0.21 eV in HfO₂ (four cases, averaging 3.5% of their mean size) and by 0.4 to 0.5 eV in SiO₂ (three, 23%). It moved two in amorphous Al₂O₃ by −0.1 and +0.7 eV, the second of which had rebuilt the small cell's glass, and two at an interface by up to 0.06 eV. A harder search, from other random starts, agreed within 0.02 eV in 22 of 23 sampled cases, and lowered one O vacancy in a glass by 1.4 eV (23%). Both used only PET-MAD. Further starts from another learned potential lowered 5 of 50 cases by over 0.1 eV, by a median of 0.4 eV (19%) and up to 4.8, and the method says whether this case had those. No search annealed, so a lower form can still be missed, above all in a glass.", "notes": ["In r²SCAN the bonding also changed over 5 Å from the defect (13 bonds), which is particular to this model, and the bands' shifts include that dipole. Atoms there moved by up to 1.3 Å, so in another cell the energy could differ by half an eV or more."], "conventions": "A formation energy exchanges atoms with hcp Ti and hcp Hf. A solid element has its r²SCAN structure and no spin, and a hybrid's energy for a metal is a doubtful zero. Edges and peaks count from the Fermi level, and the near atoms' places from the defect, with z rising through the oxide from interface 1 to 2. The barrier runs from the Fermi level to the oxide's conduction edge. The bands' shift fades towards a far electrode because the two are shorted. The barrier's shift follows that of the bands back to the nearer interface, and a positive one raises the electrode's effective work function. A peak is one in the density of Kohn–Sham states on the oxide's atoms near the defect, between −5 and +2.8 eV, and isn't a charge transition level. An orbital of both spins that lay wholly on those atoms would count as two states.", "the_site_in_the_clean_stack_in_r²SCAN": [{"atom": "Hf140", "bonds_angstrom": ["O 2.00", "O 2.03", "O 2.13", "O 2.14", "O 2.18", "O 2.18", "N 2.54"], "bader_charge": 2.63}], "agreement_of_the_functionals": {"formation_energy": "the same sign in all, with a spread of 0.17 eV, or 45% of its mean size", "shift_of_the_barrier": "within 0.02 eV of zero in some, with a spread of 0.03 eV"}, "relaxed_structure": {"r²SCAN": {"bonds_angstrom": {"Ti312": {"O219": 1.92, "O165": 1.99, "N112": 2.0, "O213": 2.03, "O217": 2.06, "O166": 2.14}}, "new_bonds_between_host_atoms_angstrom": {"O134–Hf227": 2.31, "Hf137–O178": 2.33, "Hf137–O233": 2.15, "O142–Hf216": 2.19, "Hf148–O198": 2.37, "O150–Hf220": 2.22, "O154–Hf218": 2.29, "O166–Hf227": 2.25, "O179–Hf196": 2.28, "O179–Hf200": 2.21, "Hf200–O202": 2.43, "Hf235–O285": 2.8}, "broken_bonds_angstrom": {"Hf133–O141": 3.28, "O134–Hf220": 3.43, "Hf136–O142": 4.11, "Hf137–O155": 3.33, "O145–Hf235": 3.56, "Hf149–O198": 3.35, "O166–Hf195": 3.22, "O179–Hf227": 3.98, "O183–Hf200": 3.32, "O189–Hf218": 2.85, "O192–Hf204": 3.29, "O203–Hf227": 3.57, "O209–Hf235": 3.18}, "largest_move_of_a_host_atom_angstrom": {"within 5 Å": 1.03, "beyond": 1.3}, "near_atoms_angstrom": {"Ti312": [0.0, 0.0, 0.0], "O219": [0.49, -1.86, 0.03], "O165": [-1.95, -0.39, -0.05], "N112": [-0.02, 0.03, -2.0], "O213": [1.94, 0.59, 0.07], "O217": [-0.48, 2.0, 0.05], "O166": [-0.25, 0.15, 2.12], "Ti116": [2.04, 0.46, -2.08], "Ti123": [0.38, -2.11, -2.07], "Ti124": [-2.14, -0.44, -2.1], "Ti117": [-0.44, 2.2, -2.09], "Hf199": [2.38, -2.02, 0.61], "Hf156": [1.25, 2.88, 0.75], "Hf205": [-2.75, 1.73, 0.41], "N111": [2.5, -1.63, -1.91], "Hf195": [-2.76, -1.74, 1.44], "N113": [-2.52, 1.68, -1.94]}}}, "other_minima_without_the_electronic_search": {"r²SCAN": [{"eV_higher": 0.81, "bonded_to": "six O and one N"}]}, "electrons": {"HSE06": {"oxide_edges_nearest_the_defect_in_the_clean_stack_eV": {"valence": -4.18}, "those_edges_as_the_layer_of_defects_shifts_them_eV": {"valence": -4.04, "conduction": 1.51}, "peaks_that_it_adds_in_that_gap": [{"eV": 1.12, "state": "empty", "states_on_the_near_atoms": 2.6, "mostly_on": ["Ti312"]}], "bader_electrons_gained_by_the_electrode": -0.19, "bader_charges": {"Ti312": 2.21, "O219": -1.31, "N112": -1.85, "O213": -1.41, "O217": -1.4, "O166": -1.36}, "their_changes_from_the_clean_stack": {"O219": 0.03, "O165": 0.02, "N112": -0.03, "O213": 0.01, "O217": 0.0, "O166": -0.01}, "spin_on_the_near_atoms_muB": 0.0, "shift_of_the_oxide's_bands_eV_by_distance_from_that_interface": {"5 Å": 0.15, "8 Å": -0.02, "11 Å": -0.12, "15 Å": -0.07, "19 Å": -0.02}}, "LAK": {"oxide_edges_nearest_the_defect_in_the_clean_stack_eV": {"valence": -3.49}, "those_edges_as_the_layer_of_defects_shifts_them_eV": {"valence": -3.34, "conduction": 1.25}, "peaks_that_it_adds_in_that_gap": [{"eV": 0.71, "state": "empty", "states_on_the_near_atoms": 3.0, "mostly_on": ["Ti312"]}], "bader_electrons_gained_by_the_electrode": -0.21, "bader_charges": {"Ti312": 2.19, "O219": -1.31, "N112": -1.88, "O213": -1.41, "O217": -1.39, "O166": -1.36}, "their_changes_from_the_clean_stack": {"O219": 0.03, "O165": 0.02, "N112": -0.03, "O213": 0.01, "O217": 0.01, "O166": -0.01}, "spin_on_the_near_atoms_muB": 0.0, "shift_of_the_oxide's_bands_eV_by_distance_from_that_interface": {"5 Å": 0.17, "8 Å": 0.01, "11 Å": -0.09, "15 Å": -0.05, "19 Å": -0.01}}, "r²SCAN": {"oxide_edges_nearest_the_defect_in_the_clean_stack_eV": {"valence": -3.34}, "those_edges_as_the_layer_of_defects_shifts_them_eV": {"valence": -3.19, "conduction": 1.25}, "peaks_that_it_adds_in_that_gap": [{"eV": 0.7, "state": "empty", "states_on_the_near_atoms": 3.0, "mostly_on": ["Ti312"]}], "bader_electrons_gained_by_the_electrode": -0.2, "bader_charges": {"Ti312": 2.14, "O219": -1.28, "O165": -1.34, "N112": -1.81, "O213": -1.39, "O166": -1.34}, "their_changes_from_the_clean_stack": {"O219": 0.03, "O165": 0.02, "N112": -0.02, "O213": 0.01, "O217": 0.01, "O166": -0.01}, "spin_on_the_near_atoms_muB": 0.0, "shift_of_the_oxide's_bands_eV_by_distance_from_that_interface": {"5 Å": 0.16, "8 Å": 0.0, "11 Å": -0.09, "15 Å": -0.05, "19 Å": -0.01}}, "PBEsol": {"oxide_edges_nearest_the_defect_in_the_clean_stack_eV": {"valence": -2.91}, "those_edges_as_the_layer_of_defects_shifts_them_eV": {"valence": -2.78, "conduction": 1.11}, "peaks_that_it_adds_in_that_gap": [{"eV": 0.68, "state": "empty", "states_on_the_near_atoms": 2.8, "mostly_on": ["Ti312"]}], "bader_electrons_gained_by_the_electrode": -0.17, "bader_charges": {"Ti312": 2.04, "O219": -1.23, "O165": -1.29, "N112": -1.71, "O213": -1.32, "O217": -1.31, "O166": -1.28}, "their_changes_from_the_clean_stack": {"O219": 0.03, "O165": 0.03, "N112": -0.03, "O213": 0.01, "O217": 0.01, "O166": -0.01}, "spin_on_the_near_atoms_muB": 0.0, "shift_of_the_oxide's_bands_eV_by_distance_from_that_interface": {"5 Å": 0.13, "8 Å": -0.01, "11 Å": -0.09, "15 Å": -0.05, "19 Å": -0.01}}}, "run_times": ["search of the defect's forms with the learned potential PET-MAD (311 atoms): 424 s on 16 vCPUs (AMD EPYC).", "relaxation with r²SCAN, 6 runs (311 atoms): 142 to 939 s each on 16 vCPUs (AMD EPYC).", "single point with r²SCAN, 4 runs (311 atoms): 472 to 694 s each on 32 vCPUs (AMD EPYC, Intel Xeon).", "relaxations with a learned potential, and not DFT (311 atoms): 11 s on one shared H100.", "single point with HSE06 (311 atoms): 339 s on one H100.", "single point with HSE06 (311 atoms): 344 s on one H200.", "single point with LAK, 2 runs (311 atoms): 696 to 738 s each on 32 vCPUs (AMD EPYC).", "single point with PBEsol, 2 runs (311 atoms): 500 to 620 s each on 32 vCPUs (AMD EPYC, Intel Xeon)."]}